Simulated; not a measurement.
{"formula": "LaNiRhSb2", "space_group": "P4/nmm", "property": "Mössbauer parameters", "of": {"nucleus": "121Sb"}, "method": {"name": "r²SCAN", "program": "dft", "known_error": "In our tests its isomer shifts missed 16 measured ones by 0.5 mm/s on average, and its quadrupole couplings missed 83 measured ones of various elements, three of them Sb's, by 10% in the median."}, "notes": ["The parameters are for atoms at rest. Velocities are for the γ ray of 37.13 keV. The coupling is eQVzz, for the ground level's tabulated quadrupole moment Q of −543 mb (Stone, IAEA, INDC(NDS)-0833, 2021). A site's number counts its element's sites in the structure's order.", "The hyperfine field rests on the calculated magnetic order, leaves out its orbital and dipolar parts, and isn't given as a value. At Sb in Pd₂MnSb it was 15% too large (Phys. Rev. C 13, OSTI 7362589).", "The isomer shift is against InSb, from the density at the nucleus by a straight line that is fitted to the measured shifts of 16 sites. In our tests that line put InSb itself at +0.47 mm/s, and not at zero. How well it ranks similar crystals hasn't been tested.", "Spin–orbit coupling is left out, which can move the gradients at and beside Sb. In our tests it moved some heavy elements' by next to nothing, and Bi's in Bi₂Se₃ by over half.", "The gradients are those of the magnetic state, whose order, uneven filling of the orbitals or slight distortion can give a site a gradient or an asymmetry that the structure's symmetry forbids.", "The remaining notes are on the crystal's structure and ground state.", "The magnetic orders were compared without spin–orbit coupling, which is strong on Rh, and can change which is lowest."], "caution": "Some of these results are doubtful; see the notes after them.", "structure": {"origin_choice": 2, "cell": {"a": 4.524, "c": 10.209}, "sites": [["La", "2c", 0.25, 0.25, 0.2466], ["Ni", "2c", 0.25, 0.25, 0.6162], ["Rh", "2a", 0.75, 0.25, 0], ["Sb", "2b", 0.75, 0.25, 0.5], ["Sb", "2c", 0.25, 0.25, 0.8622]], "relaxed_in": "r²SCAN", "starting_structure": "a calculated one from the Open Quantum Materials Database"}, "values": {"sites": {"Sb1": {"isomer_shift_mm_per_s": 0.31, "quadrupole_coupling_mm_per_s": 7.77, "Vzz_1e21_V_per_m2": -17.7, "asymmetry": 0, "Vzz_axis": "along c", "contact_hyperfine_field_T": null}, "Sb2": {"isomer_shift_mm_per_s": 2.12, "quadrupole_coupling_mm_per_s": 0.5, "Vzz_1e21_V_per_m2": -1.15, "asymmetry": 0, "Vzz_axis": "along c (towards a neighbouring Ni)", "contact_hyperfine_field_T": null}}, "mean_isomer_shift_mm_per_s": 1.21}, "ground_state": {"method": "r²SCAN", "program": "dft", "energy_above_hull_meV_per_atom": 0, "magnetic_order": "antiferromagnetic", "kind_of_order_is_decided_in_this_method": false}, "notes_on_the_results": {"notes": ["At Sb1 the calculation gives a contact hyperfine field of zero.", "At Sb2, a coarser mesh of k-points changes the quadrupole coupling by 0.08 mm/s.", "At Sb2 the calculation gives a contact hyperfine field of size 5.7 T.", "By Löwdin's projections, Sb1's valence shell holds 1.63 s and 3.53 p electrons, of which the p orbital along the axis of Vzz holds 1.31 electrons, and the two across it 1.11 each on average; Sb2's valence shell holds 1.50 s and 3.53 p electrons, of which the p orbital along the axis of Vzz holds 1.18 electrons, and the two across it 1.17 each on average. These counts move charge from anions to cations, so they compare only between sites with like neighbours, and to about 0.03 electron. In our tests such counts followed large changes of a gradient, but not always those of about 10%. In a few test crystals an s electron was worth about −19 mm/s of shift, and a p electron +1.", "The remaining notes are on the crystal's structure and ground state.", "The magnetic order is undecided, since the lowest states are too close to rank with confidence. DFT often gives a metal weak moments that the real one lacks, so this one's may not be real."]}, "run_times": {"this_property": ["r²SCAN single point with electric field gradients, 2 runs (20 atoms, spin-polarised): 55 s (256 k-points) and 86 s (484 k-points) on 16 vCPUs (AMD EPYC).", "r²SCAN single point (20 atoms, 256 k-points, spin-polarised): 66 s on 16 vCPUs (AMD EPYC).", "Together these used 55 vCPU-minutes."]}}